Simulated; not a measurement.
{"property": "core-level binding energies and their shifts (XPS)", "surface": "fluorinated monoclinic HfO₂(001), with 7.6 bridging F per nm²", "species": "PH3 (phosphine), adsorbed whole. Its P is bonded to 1 Hf of the surface.", "structure_from": "r²SCAN+rVV10 in our DFT code relaxed it, after a search with a learned potential. It's the lowest structure found in which the adsorbate stays whole, and its reactions, which may lead lower, weren't searched for. In that functional it lies at -0.87 eV from the clean slab and the free adsorbate.", "series": ["Core levels after adsorption of the hydrides of Si, P, S and Cl on fluorinated monoclinic HfO₂(001), with 7.6 bridging F per nm², changing the element", "Core levels after adsorption of the hydrides of group 15 on fluorinated monoclinic HfO₂(001), with 7.6 bridging F per nm², changing the element", "Core levels after adsorption of PH3 on monoclinic HfO₂(001), changing how the surface is ended"], "slab": "The slab was cut from the bulk crystal, with 4 trilayers, of which the lowest is held. Water was split on it, at places that were sought with the learned potential PET-MAD and ranked in r²SCAN+rVV10, and each OH was then replaced by F. Its back has the same ending, which is held too. Here its cell has 16 F, 56 O, 32 Hf, P and 3 H in all, on 1.06 nm², which makes 0.95 of the added species per nm². A form in which half of the F have changed places with O is lower by about 0.01 eV for each F. The clean face is metastable, as a rearranged form of a slab of 104 atoms lies about 0.2 eV lower in r²SCAN+rVV10.", "definition": "A binding energy is the energy that takes one electron out of that atom's core shell, with the other electrons relaxed and the nuclei held, as in the main line of an X-ray photoelectron spectrum (XPS). It counts from the clean face's vacuum level, with the substrate's own lines held where they are on the clean face, as spectra are aligned in practice. A measured spectrum counts from the sample's Fermi level, and so lies several eV lower, so it's the distances between the lines here, the substrate's included, that compare with one. A shift is this line less the other, so that a positive one is a higher binding energy. Its initial-state part is the change in the depth of the shell's Kohn–Sham level without a hole, and its final-state part is the rest, which is negative where the hole is better screened. Satellites, multiplets and vibrations are left out.", "method": "Plane-wave PAW DFT in VASP 6.6.1, in r²SCAN, HSE06 and PBEsol, all on that one structure, with a cutoff of 450 eV, real-space projectors, Gaussian smearing of 0.05 eV, the Γ point, and the Coulomb kernel cut off across the vacuum. The PAW files are F, O, Hf_sv_GW, P_GW and H. Each energy is the difference of two self-consistent total energies, with and without the hole (ΔSCF). The hole is spherical and has no spin, and the rest of the core is frozen. The runs have no spin. The electron leaves the slab. Our own classical correction turns the thin slab, with a hole in every cell, into a thick solid with one hole. It treats the hole as a charge in a layered dielectric (after Komsa and Pasquarello, Phys. Rev. Lett. 110, 095505, 2013), whose permittivity is the slab's own answer to a field in r²SCAN. With a hole the bands' fillings are held, with few or no empty bands, so VASP's warnings of too few bands and of their order are expected. The energy is minimised until a step gains under 3 meV, or for at most 16 steps (twice, if those still gain over 30), in PBEsol from the ground state's orbitals, and then in each other functional from the last one's. That aims at the state which grows out of the ground state, though where the hole pulls an empty level down, electrons can drift into it. Charges are Bader's, from critic2, and count the hole's own. They're only a rough guide to a shift, since a hole makes its atom's basin swell, and the border between two atoms of one element moves easily. So a species' gain of Bader electrons overstates what the hole draws from the slab, most of all where its atom is bonded to the surface. A bond here is a distance within about 0.4 Å of the sum of two covalent radii.", "scale": "The calculation gives only differences, so each functional is made to match one measured line of each element, which no shift depends on: P 2p3/2 at 137.04 eV in PH3 gas (our estimate from the 136.87 eV of Perry et al., 1974, on a later calibration); Hf 4f7/2 at 14.2 eV from the Fermi level in hafnium (as given by the X-Ray Data Booklet), with HSE06 made to match r²SCAN on HfCl4 gas instead; O 1s at 539.9 eV in H2O gas (as given by Ozaki et al., 2016). ", "known_errors": "Our lab check was on OH, water and small molecules on oxides, half of them on TiO₂. r²SCAN missed 14 measured shifts between two lines of one element in one sample by 0.30 eV on average, or 11% of their mean size (HSE06 by 0.31 eV and PBEsol by 0.29 eV), and by 1.1 at most, and had the right sign in 14 of the 14 of 0.2 eV or more. It missed 4 distances between lines of unlike elements by 0.34 eV on average, or 0.16% (HSE06 by 0.26 eV and PBEsol by 0.53 eV), and by 0.5 at most. That met our own marks. It had no case like this one, with such a species on this sort of substrate, so these values' errors may be larger. A transition metal's own line in a compound is less sure: r²SCAN missed 6 measured shifts of Ti, Cr, Fe and Co between gases by 0.45 eV on average, or 18% (HSE06 by 0.30 eV). The scale of Hf is set in a metallic crystal, and carries over to other materials less well. On such scales r²SCAN's binding energies of gases were off from measurements by -0.1 to +0.1 eV for Sn, -1.2 to -0.3 eV for Ti, -1.1 to -0.3 eV for Cr, +0.3 to +0.4 eV for Fe and +0.2 to +0.9 eV for Co (at most 0.3%), and no other element was tested. A distance between such a line and another element's has that error too, and shifts between like compounds should be surer. On the molecules by which we chose the PAW files, r²SCAN's shifts differed on average from those of all-electron PySCF, whose whole core relaxes, by 0.25 eV for P (7%; 6 molecules; 0.10 eV in the final-state part alone), 0.04 eV for Hf (2%; 3 molecules; 0.25 eV in the final-state part alone) and 0.03 eV for O (2%; 8 molecules; 0.05 eV in the final-state part alone). In tests on a few insulators and semiconductors, a line moved by 0.03 eV on average and 0.16 at most with the holes twice as far apart, at the same coverage (21 holes, in PBEsol); by 0.03 eV on average and 0.10 at most with a thicker slab (9 holes, in PBEsol); by 0.01 eV on average and 0.08 at most with a finer k-mesh (15 holes, in PBEsol); by 0.03 eV on average and 0.13 at most with a cutoff of 600 eV and exact projectors (9 holes, in r²SCAN). Between our thin slabs of one compound, the distance of the substrate's own lines from each other varies by up to about 0.4 eV (0.7 in SrTiO₃). No shift of a surface species from a free molecule was checked against measurements, and such a one also has the error of the face's vacuum level. The lines are for this coverage, and include the field of the species in the other cells. In three PBEsol tests outside metals, a quarter of the coverage moved a line by 0.14 to 0.37 eV, or 14 to 27% of the species' change to the vacuum level. A line also depends on its structure: bonds 0.02 Å shorter moved one molecule's Hf 4f by 0.22 eV.", "substrate": {"about": "Its own lines are of a hole on one atom near the clean slab's middle, which is only 5 Å under its outermost atoms, moved by their initial-state shifts to the mean of that element's atoms there.", "binding_energy_eV": {"Hf 4f7/2": {"r²SCAN": 22.56, "HSE06": 22.59, "PBEsol": 22.15}, "O 1s": {"r²SCAN": 536.44, "HSE06": 536.48, "PBEsol": 536.52}}, "standard_deviation_of_those_atoms'_levels_in_r²SCAN_eV": {"Hf": 0.04, "O": 0.17}, "electronic_permittivity_in_the_slab's_middle_in_r²SCAN": 4.3, "change_of_the_vacuum_level_from_the_clean_face's_in_r²SCAN_eV": -0.73}, "lines": [{"line": "P 2p3/2", "atom": "P1", "which_is": "P in PH3, bonded to 3 H, and to Hf of the surface", "atoms_like_it_with_itself": 1, "bond_lengths_ang": {"H": [1.41, 1.41, 1.41], "surface Hf": [2.83]}, "height_over_the_clean_face's_outermost_heavy_atom_ang": 1.5, "binding_energy_eV": {"r²SCAN": 137.17, "HSE06": 137.23, "PBEsol": 137.07}, "shifts": [{"from": "free PH3's P bonded to 3 H", "eV": {"r²SCAN": 0.13, "HSE06": 0.19, "PBEsol": 0.03}, "initial-state_part_in_r²SCAN_eV": 1.64, "final-state_part_in_r²SCAN_eV": -1.51}], "in_r²SCAN": {"bader_charge_without_and_with_the_hole_e": [1.49, 0.3], "species'_gain_of_bader_electrons_with_the_hole": 0.19, "correction_for_the_hole's_images_already_included_eV": 3.37}}, {"line": "Hf 4f7/2", "atom": "Hf2", "which_is": "surface Hf bonded to 4 O and 2 F, and to P of the species", "atoms_like_it_with_itself": 1, "bond_lengths_ang": {"O": [1.94, 2.04, 2.14, 2.23], "F": [2.1, 2.16], "species P": [2.83]}, "height_over_the_clean_face's_outermost_heavy_atom_ang": -1.0, "binding_energy_eV": {"r²SCAN": 22.57, "HSE06": 22.59, "PBEsol": 22.17}, "shifts": [{"from": "the substrate's own line", "eV": {"r²SCAN": 0.01, "HSE06": 0.0, "PBEsol": 0.03}, "initial-state_part_in_r²SCAN_eV": -0.2, "final-state_part_in_r²SCAN_eV": 0.21}], "in_r²SCAN": {"bader_charge_without_and_with_the_hole_e": [2.61, 2.74], "correction_for_the_hole's_images_already_included_eV": 2.93}}], "agreement_of_the_functionals": {"shifts_whose_sign_they_agree_on": 0, "shifts_whose_sign_they_disagree_on": 0, "other_shifts_within_0.1_eV_of_zero_in_one_or_more": 2, "their_mean_span": "0.09 eV, where the shifts are nearly zero"}, "clean_face's_top_atoms'_binding_energies_in_r²SCAN_eV": ["Hf bonded to 4 O and 2 F, 1.1 Å deep: 22.73", "Hf bonded to 5 O and 2 F, 1.4 Å deep: 22.87"], "structure": {"about": "In Å, with z along the outward normal. The atoms with lines are numbered, and the rest of the species and the slab's nearest atoms follow.", "cell_ang": [[10.179, 0.0, 0.0], [0.0, 10.368, 0.0], [0.0, 0.0, 23.0]], "atoms": ["P1 0.00 0.00 0.00", "Hf2 -1.10 -0.69 -2.52", "H 0.32 1.36 0.20", "H -0.91 -0.14 1.07", "H 1.14 -0.58 0.58", "O -2.46 0.43 -1.70", "O 0.23 0.69 -3.23", "F -2.10 -2.19 -1.44", "O -1.64 -2.22 -3.91", "F 0.56 -2.04 -2.17", "O -2.11 0.32 -4.23", "O 2.72 0.43 -1.69", "F 0.55 3.23 -2.10", "F 3.00 -2.18 -1.48", "Hf -3.17 1.80 -2.88", "F -2.06 2.98 -1.49", "Hf -3.14 -3.38 -2.85", "Hf -0.53 1.41 -5.14", "Hf 1.93 1.79 -2.88", "Hf -2.75 -1.21 -5.57", "F 3.01 3.00 -1.50"]}, "run_times": ["the ground state of a slab in VASP, in PBEsol and then r²SCAN and then HSE06, with its answer to a field (108 atoms): 1,924 s on 16 vCPUs (Intel Xeon).", "a core hole of a slab in VASP, in PBEsol and then r²SCAN and then HSE06, 2 runs (108 atoms): 1,195 to 1,382 s each on 16 vCPUs (AMD EPYC, Intel Xeon)."]}